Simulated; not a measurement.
{"formula": "HfTi2AgN", "space_group": "P4/mmm", "property": "orbital make-up of the electronic states", "method": {"name": "r²SCAN, with Löwdin's projections of the states", "program": "our DFT code", "known_error": "In our tests on 61 crystals, our DFT code and VASP agreed within 0.05 eV on a centre and 1 point on a share nine times in ten, but another choice of orbitals often changes a share by 10 to 60% of itself, and typically moves a centre by 0.1 eV, or by 0.3 for an early metal's d and 0.7 for a metal's p."}, "notes": ["Our DFT code projects the states on free atoms' orbitals, made orthogonal by Löwdin's method, and our own script averages over energy, so counts and shares are approximate.", "A shell's centre is the mean energy of the middle 80% of its filled states, over all its element's atoms, and its marks are the means around their 10% and 90% points. Its count includes its share of the bonds, so a formally empty shell has one too.", "What a shell has below the lowest energy that is counted, as in the 2s bands of N, O and F, is left out, so its count can be short.", "Energies are from the Fermi level, and states are counted down to −12 eV. A shell may have gaps between its marks, so its centre is a mean and needn't be a level. Weight in a distant band can pull a mark far out, and the centre too.", "Densities of states are of both spins, and are converged to about 5%, except beside narrow peaks and in dips. Those at the Fermi level are averaged over about 0.1 eV, so beside a steep edge they take in its tail.", "The rest of the states lies in shells that aren't named, such as most elements' outer s, or in no orbital, as between the atoms. Most metals' empty p shells aren't projected on, so their neighbours' counts and shares take in part of that weight.", "These states are calculated without spin–orbit coupling, which would split Hf 5d."], "caution": "The crystal's structure or ground state is in some doubt; see the notes after the results.", "structure": {"cell": {"a": 4.138, "c": 4.422}, "sites": [["Hf", "1a", 0, 0, 0], ["Ti", "2e", 0, 0.5, 0.5], ["Ag", "1c", 0.5, 0.5, 0], ["N", "1b", 0, 0, 0.5]], "relaxed_in": "r²SCAN", "starting_structure": "a calculated one from the Alexandria database"}, "values": {"filled_shells": {"Hf 5d": {"electrons_per_atom": 3.0, "centre_eV": -2.41, "lower_mark_eV": -5.9, "upper_mark_eV": -0.5}, "Ti 3d": {"electrons_per_atom": 2.8, "centre_eV": -1.76, "lower_mark_eV": -5.6, "upper_mark_eV": -0.3}, "Ag 4d": {"electrons_per_atom": 9.6, "centre_eV": -5.24, "lower_mark_eV": -5.6, "upper_mark_eV": -4.6}, "N 2p": {"electrons_per_atom": 4.2, "centre_eV": -5.38, "lower_mark_eV": -6.8, "upper_mark_eV": -4.0}}, "states_at_the_fermi_level_per_eV_per_atom": 0.42, "mean_states_per_eV_per_atom_in_ranges_from_the_fermi_level": {"−1.5 to 0 eV": 0.81, "−0.3 to 0 eV": 0.64, "0 to 0.3 eV": 0.44, "0 to 1.5 eV": 0.79}, "shares_at_the_fermi_level_percent": {"Ti 3d": 75, "Hf 5d": 18, "Ag 4d": 3, "N 2p": 1, "the rest": 3}, "states_at_the_fermi_level_per_eV_per_atom_of_its_element": {"Hf 5d": 0.38, "Ti 3d": 0.78, "Ag 4d": 0.054, "N 2p": 0.029}}, "ground_state": {"method": "r²SCAN", "program": "our DFT code", "energy_above_hull_meV_per_atom": 77, "magnetic_order": "antiferromagnetic"}, "notes_on_the_results": {"notes": ["Within 1.5 eV of the Fermi level the density of states, per eV and atom and averaged over about 0.1 eV, is highest (1.30) at +0.85 eV. Within 1.5 eV of the Fermi level it is lowest (0.41) at +0.05 eV.", "The remaining notes are on the crystal's structure and ground state.", "DFT often gives a metal weak moments that the real one lacks, so this one's may not be real."]}, "run_times": {"this_property": ["Our DFT code, r²SCAN single point with density of states (10 atoms, 324 k-points, 2,048-point k-mesh for the density of states, spin-polarised): 25 s on 16 vCPUs (AMD EPYC)."]}}